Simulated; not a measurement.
{"formula": "Rb3LaPm2O6", "space_group": "C2/m", "property": "effective masses", "method": {"name": "r²SCAN without spin–orbit coupling or phonons, as the bare bands' conductivity masses, averaged over each edge's carriers at 300 K", "program": "Our DFT code and BoltzTraP2 26.3.1"}, "notes": ["A carrier's mass is the harmonic mean over directions.", "The distance to the next band is the least at one k-point, among the states within 0.1 eV of the edge.", "Real 4f levels, which are left out, can lie within the gap, and then take the place of a band edge.", "Coordinates of k are in the reciprocal axes of the conventional cell.", "The remaining notes are on the crystal's structure and ground state.", "Pm is calculated as trivalent, with its 4f electrons held in the core, so their moment and levels are left out. Its PAW file is pslibrary's, regenerated with an added f projector that was set by agreement with VASP.", "The gap in r²SCAN is usually too narrow, but the 4f levels that are left out, above all Pr's and Tb's, can really lie inside a wide gap, and make the real one narrower still."], "caution": "Some of these results are doubtful; see the notes after them.", "structure": {"cell": {"a": 6.328, "b": 10.96, "c": 6.878, "beta": 107.86}, "sites": [["Rb", "2a", 0, 0, 0], ["Rb", "4g", 0, 0.3327, 0], ["La", "2d", 0, 0.5, 0.5], ["Pm", "4h", 0, 0.1666, 0.5], ["O", "4i", 0.2207, 0, 0.6816], ["O", "8j", 0.2305, 0.3301, 0.6816]], "relaxed_in": "r²SCAN", "starting_structure": "a calculated one from the Alexandria database"}, "values": {"electron_mass_mₑ": 0.64, "electron_masses_by_direction_mₑ": {"at 13° from the normal to the ab plane": 0.63, "along b": 0.65, "at 13° from a": 0.66}, "electron_density_of_states_mass_mₑ": 1.4, "effective_density_of_conduction_states_at_300_K_per_cm3": 4e+19, "conduction_bottom_at": "zone-boundary point k = (0, 1, 0)", "distance_to_the_next_conduction_band_eV": 0.68, "hole_mass_mₑ": 4.2, "hole_masses_by_direction_mₑ": {"at 17° from a": 2.5, "along b": 4.3, "at 17° from the normal to the ab plane": 12}, "hole_density_of_states_mass_mₑ": 7.7, "effective_density_of_valence_states_at_300_K_per_cm3": 5.4e+20, "valence_top_at": "Γ", "distance_to_the_next_valence_band_eV": 0.01}, "ground_state": {"method": "r²SCAN", "program": "our DFT code", "energy_above_hull_meV_per_atom": 1, "magnetic_order_without_4f_moments": "none"}, "notes_on_the_results": {"on_the_method": {"known_error": "We have no test on bands as narrow as its holes', whose masses depend strongly on the functional, and whose real carriers often hop as small polarons."}}, "run_times": {"this_property": ["Our DFT code, r²SCAN single point with band energies, 5 runs (12 atoms, 45 k-points): from 15 s (bands at 77 k-points) to 25 s (bands at 320 k-points) on 16 vCPUs (Intel Xeon), summing to 1.8 min.", "BoltzTraP2, band interpolation and Boltzmann transport (12 atoms, 9 bands, 591 irreducible k-points): 8 s on 4 vCPUs (AMD EPYC).", "Together these used 29 vCPU-minutes."]}}